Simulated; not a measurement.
{"formula": "CsTmCdTe3", "space_group": "Cmcm", "property": "the band gap in LAK, TASK, mTASK or HLE17, semilocal stand-ins for a hybrid", "method": {"name": "a meta-GGA made for gaps, starting from the crystal as relaxed in r²SCAN+rVV10", "program": "VASP 6.6.1", "settings": {"functional": "mTASK"}, "run_in": "mTASK", "in_general": "Each meta-GGA is self-consistent on the ground state's structure and magnetic order, without spin–orbit coupling. Against measured gaps, our mean signed errors for s–p semiconductors and for insulators over 4.5 eV were: TASK +0.1 and −0.5 eV, mTASK +0.4 and +0.5, LAK −0.2 and −2.4, HLE17 −0.3 and −1.7, and r²SCAN −0.6 and −2.5. All were low for oxides with empty d shells, and TASK averaged −0.7 in oxides and fluorides. VASP gives the levels, and our own scripts find the band edges. Any check in GPAW calls Libxc through a wrapper of our own for LAK and HLE17, and makes some of its PAW files afresh.", "caveats": ["Our PAW files hold the 4f electrons of Tm in the core, as those of a trivalent ion, so its 4f moments and levels are left out unless a method treats that shell by name."]}, "values": {"band_gap_in_mTASK_in_eV": 2.9, "excess_of_the_least_direct_gap_over_the_band_gap_in_mTASK_in_eV": 0}, "structure": {"cell": {"a": 4.453, "b": 16.736, "c": 11.683}, "sites": [["Cs", "4c", 0, 0.2509, 0.25], ["Tm", "4a", 0, 0, 0], ["Cd", "4c", 0, 0.5418, 0.25], ["Te", "4c", 0, 0.9363, 0.25], ["Te", "8f", 0, 0.3766, 0.5427]], "relaxed_in": "r²SCAN+rVV10", "starting_structure": "a measured one from the Crystallography Open Database"}, "notes_on_the_results": {"notes": ["Band gap in mTASK, by VASP, on the structure that r²SCAN+rVV10 gave: 2.90 eV, direct, at Γ.", "Band gap in r²SCAN+rVV10 itself, by our DFT code in the ground state: 1.84 eV, indirect, from Γ to the zone-boundary point k = (0, 1, 0). Here k is in the reciprocal axes of the conventional cell."]}, "run_times": {"this_calculation": ["VASP, mTASK ground state and band-edge search (12 atoms, 24 k-points): 5.0 min on 16 vCPUs (AMD EPYC)."]}}